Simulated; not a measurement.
{"formula": "Mg2InPN4", "space_group": "Pmn2_1", "property": "point defect", "of": {"defect": "Li on Mg's site"}, "method": {"name": "DD-RSH-CAM supercell at one k-point, with the atoms held where r²SCAN left them after a search in PBEsol, and corrected for its size", "program": "VASP 6.6.1, with our DFT code for the band gap and the permittivities, and pydefect 0.10.1 for the correction", "known_error": "Four deep acceptors' levels were 0.4 to 1.2 eV deeper than measured."}, "notes": ["Charges from +1 to −1 were calculated, in a supercell of 64 atoms whose images lie 10.0 Å apart. There, at one mean-value k-point, away from Γ, VASP relaxed nine defect structures with PBEsol, and then, with r²SCAN, the best at each charge that the defect held. A relaxation stops, often at its first step in the second functional, once it is predicted to gain under 4 meV more in the first or 8 meV in the second, and that gain is counted. One that runs out of steps may have up to 50 meV left. The size correction (after Kumagai and Oba) uses a static permittivity of 7.8 to 9.9 by axis.", "This Li has no valence electron left to give once the defect's charge is −1, so at +1 the further holes are on the host's atoms. Only the nearest neighbours are listed, so longer bonds may be left out.", "The remaining notes are on the crystal's structure and ground state.", "The gap in r²SCAN is typically 20 to 30% too narrow, by our tests."], "caution": "Some of these results are doubtful; see the notes after them.", "structure": {"cell": {"a": 6.433, "b": 5.662, "c": 5.23}, "sites": [["Mg", "4b", 0.2472, 0.169, 0], ["In", "2a", 0, 0.3522, 0.4981], ["P", "2a", 0, 0.676, 0.9925], ["N", "2a", 0, 0.3938, 0.0828], ["N", "2a", 0, 0.6898, 0.6775], ["N", "4b", 0.2078, 0.8188, 0.1046]], "relaxed_in": "r²SCAN", "starting_structure": "a calculated one from the Alexandria database"}, "values": {"host_band_gap_eV": 3.91, "stable_charges": [1, 0, -1], "further_charges_may_be_stable": true, "transition_levels": [{"charges": "+1/0", "above_valence_band_eV": 0.06, "below_conduction_band_eV": 3.85}, {"charges": "0/-1", "above_valence_band_eV": 1.38, "below_conduction_band_eV": 2.53}]}, "ground_state": {"method": "r²SCAN", "program": "our DFT code", "energy_above_hull_meV_per_atom": 8, "magnetic_order": "none"}, "notes_on_the_results": {"notes": ["VASP then ran DD-RSH-CAM on three of the defect's structures and on the perfect cell, with the atoms held. Those are the states that were stable in r²SCAN or might become so, and the hybrid hasn't tested any other charge. The valence-band top is the perfect cell's highest level, moved by r²SCAN's step from its k-point to the true top, and the gap of 3.9 eV is DD-RSH-CAM's by our DFT code. DD-RSH-CAM's share of exact exchange falls from 100% at short range to 21% at long range, which is the inverse of the crystal's electronic permittivity, and is half way between at 0.3 Å.", "As the Fermi level rises through the gap, the defect's charge goes from +1 to 0, then −1. (+1/0) lies 0.06 eV above the valence-band top and 3.85 eV below the conduction-band bottom. (0/−1) lies 1.38 eV above the valence-band top and 2.53 eV below the conduction-band bottom.", "Counting from the valence-band top, the study from r²SCAN's energies, in HSE06's gap of 3.2 eV, has (0/−1) at 0.94 eV. That puts (0/−1) 2.28 eV below HSE06's conduction-band bottom. That study's energy at a charge of 0 isn't plain r²SCAN's, whose self-interaction tends to spread a carrier. The trapped hole's energy is taken from its orbital, as calculated in the same structure without that carrier.", "At a charge of −1, it has 4 N at 2.02 to 2.11 Å, where Mg had 4 N at 2.04 to 2.09 Å. At a charge of 0, with one unpaired electron and 61% of the atoms' spin on one N, it has 3 N at 1.99 to 2.05 Å, where Mg had 4 N at 2.04 to 2.09 Å (of which 1 N is now 2.46 Å away). At a charge of +1, it has 4 N at 2.04 to 2.14 Å, where Mg had 4 N at 2.04 to 2.09 Å, and one N atom has moved 0.8 Å towards the defect's site.", "At a charge of 0, DD-RSH-CAM leaves a force of 1.0 eV/Å, net of any in the perfect cell, on an atom, so that state might gain up to some tenths of an eV by relaxing. With self-interaction taken out, the study in r²SCAN traps a hole 0.94 eV from the valence-band top, at a charge of 0. Methods can differ by half an eV or more on such a carrier, even on one structure.", "No starting structure put a second hole into the first one's distortion, so a state with two may lie lower than any here, which would deepen its level or add one.", "The level (+1/0) lies so near the valence-band top that the charge +1 may not be stable."]}, "run_times": {"this_property": ["Our DFT code, r²SCAN DFPT permittivity and Born charges with their ground state (16 atoms, 96 k-points, further k-points of its own for the field's response): 29 s on 16 vCPUs (AMD EPYC).", "Our DFT code, RPA@r²SCAN dielectric matrix at one q-point with its ground state (16 atoms, 2 k-points, 795 empty bands, 150 eV screening cutoff): 15 s on 16 vCPUs (AMD EPYC).", "Our DFT code, DD-RSH-CAM single point (16 atoms, 54 k-points): 44 s on 16 vCPUs (AMD EPYC).", "Our DFT code, DD-RSH-CAM's screened stand-in single point with band energies (16 atoms, 54 k-points, bands at 2 k-points): 72 s on 16 vCPUs (AMD EPYC).", "Our DFT code, r²SCAN single point (16 atoms, 48 k-points): 7 s on 4 vCPUs (Intel Xeon 6975P-C).", "Our DFT code, HSE06 single point with band energies (16 atoms, 54 k-points, bands at 2 k-points): 54 s on 16 vCPUs (AMD EPYC).", "Our DFT code, r²SCAN single point with band energies (16 atoms, 108 k-points, bands at 4 k-points): 18 s on 4 vCPUs (AMD EPYC).", "Our DFT code, r²SCAN DFPT Γ-point phonons, permittivity and Born charges with their ground state (16 atoms, 96 k-points, further k-points of its own for the field's response): 52 s on 16 vCPUs (AMD EPYC).", "pydefect, finite-size charge corrections, 17 runs: 2 to 3 s each on 4 vCPUs, summing to 40 s.", "Its runs, timed or not, include those on the perfect crystal, and the semilocal search for the defect's structures."]}}